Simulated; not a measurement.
{"title": "Next cycle's ligand exchange, on β-Si₃N₄(0001) with 6.0 NH₂ and 6.0 NH per nm²: first HfCl₄ binds at N–H and loses Cl as HCl; then NH₃ replaces the grafted group's Cl with NH₂, releasing HCl (three times); and in this step WF₆ binds at the grafted group's N–H and loses F as HF", "sort": "next cycle's ligand exchange", "process": "Steps of this sort occur in a precursor's half-cycle of atomic layer deposition. These molecules and this surface are one of many combinations that were calculated for comparison, and need not be a working process.", "equation": "Hf–N–H* + WF₆ → Hf–N–WF₅* + HF", "notation": "A star marks what is bound to the surface. The atoms before a grafted atom count the surface's hydrogens that its ligands have taken, and it may be bonded to more.", "surface": "β-Si₃N₄(0001) with 6.0 NH₂ and 6.0 NH per nm², carrying the product of N–H* + HfCl₄ → N–HfCl₃* + HCl, and then of N–HfCl₃* + NH₃ → N–HfCl₂(NH₂)* + HCl, and then of N–HfCl₂(NH₂)* + NH₃ → N–HfCl(NH₂)₂* + HCl, and then of N–HfCl(NH₂)₂* + NH₃ → N–Hf(NH₂)₃* + HCl. Its Hf atom is bonded to one N and two NH₂ of the face's own", "molecules": ["HfCl₄, hafnium tetrachloride", "NH₃, ammonia", "WF₆, tungsten hexafluoride", "HF, hydrogen fluoride"], "series": [{"series": "on β-Si₃N₄(0001) with 6.0 NH₂ and 6.0 NH per nm², at a grafted M–NH₂: WF₆ binds at N–H and loses F as HF", "what_changes": "the hydroxide or amide that is grafted beneath", "here": "Hf(NH₂)₃"}], "method": {"slab": "The slab was cut from the bulk crystal, with five atomic planes. Its lowest layers are held at the bulk's places, and their cut bonds are capped with H. Its top was annealed with the learned potential PET-MAD-S 1.6, and r²SCAN+rVV10 then chose among several forms. The cell has r²SCAN+rVV10's own lattice constants. The crystal's own narrow channels run straight through the slab, to its held back. For this record DFT relaxed all but the 60 held atoms of the slab's 168 (HfSi₄₅N₇₂H₅₀), in a periodic cell of 13.16 by 13.16 Å at 120° (1.50 nm²) that is 27.5 Å high.", "dft": "Plane-wave PAW DFT in our DFT code, with a cutoff of 570 eV (around which the plane waves fade out), the Γ point alone, Gaussian smearing of 0.01 eV and a dipole correction. Each gas is one molecule in a box, at the same cutoff. Structures were converged on r²SCAN+rVV10's own forces, to 0.03 eV/Å unless a doubt says otherwise, by our optimiser, in which a learned potential only chooses the next point. Each energy is then a single point with a search for lower electronic states, magnetic ones included. The values in HSE06-D3(BJ), rev-vdW-DF2 and RPBE are such single points on r²SCAN+rVV10's structures, and not those methods' own minima or saddles. RPBE has no dispersion term, so can put a state that dispersion binds, as it does a large adsorbed molecule, far too high.", "search": "Paths were searched with the potential PET-MAD (PET-MAD-S 1.6, learned from r²SCAN without spin), with D3(BJ) added. From 22 choices of reacting atoms it relaxed 224 poses with the bonds half made, tried to climb from 35 of them to saddles, and drove the bonds from 20 other starts, and found 43 paths, repeats included. The choices were of these sorts: at an NH₂ bonded to one Hf, with that group's own hydrogen; at an NH₂ bonded to one Hf, with the proton brought to an NH₂ bonded to one Hf; at an NH₂ bonded to one Hf, with the proton brought to an NH bonded to two Si; at an NH₂ bonded to one Hf, with the proton brought to an NH₂ bonded to one Si. A second learned potential made 187 further searches for saddles and relaxed 200 poses of the adsorbed gas. 6 of the lowest paths were then tried in DFT. The record gives one that runs downhill from the gas if there is one, and otherwise the lowest, preferring those without side reactions. Each saddle has a negative curvature in DFT, and was followed down on both sides. A lower path, or another reaction altogether, may exist. Any barrier between the gas and the path's start wasn't searched for in DFT.", "zero_point_terms": "They are harmonic, from the vibrations of 15 atoms at and around the reacting bonds, with all the others held. Each is for r²SCAN+rVV10's own states, and needn't suit a method whose value is between others. ", "warnings": "The optimiser's points go through the program's interface for dynamics, which can warn of a trajectory's energy whenever the search jumps to an unrelated structure. A real change of electronic state at a given structure shows against its single point, and is then listed as a doubt."}, "known_errors": ["This sort of step missed our check against measurements. Against 4 measured apparent activation energies, of silanes with silica's OH and of water with Al–CH₃, with zero-point terms added, r²SCAN+rVV10 was off by 0.27 eV on average (31% of their mean size), and too low in 2. On the same structures the error was 0.26 eV (30%) in HSE06-D3(BJ), 0.28 eV (33%) in rev-vdW-DF2, 0.48 eV (56%) in RPBE. Of 5 differences over 0.3 eV between those cases, r²SCAN+rVV10 had the right sign in 3, and was off by 0.45 eV (55%) on average. One reference was measured in supercritical CO₂, and one is our slope through two measured rates. No barrier of a metal precursor, or on a nitride, was checked. As a rough test of energies, one molecule's ligand exchanges in r²SCAN+rVV10 released this share of a whole cycle's measured heat, which includes the film's condensation: 72% for Al₂O₃.", "In 97 random steps of this kind, searched with one potential, a second search with twice the tries found a path more than 0.1 eV lower, or one with no barrier, in 16, where barriers averaged 0.9 eV. Three slower ones hadn't ended, and neither search can find a mechanism that wasn't among its routes.", "On our structures, mostly of non-metals, VASP's single points repeated 133 of r²SCAN+rVV10's barriers to 0.008 eV on average (1% of their mean size), and 159 reaction energies to 0.012 eV (1%). A finer k-mesh moved such values by under 0.01 eV on average (under 1%), and by 0.17 eV at most.", "Energies are electronic ones, extrapolated to no smearing, with no zero-point, thermal or entropy terms and no spin–orbit coupling. They hold for this slab and coverage, and the slab's size wasn't varied for this case."], "doubts": ["Some of these results are doubtful; see the notes after them."], "reacting_bonds": {"site_and_mechanism": "at an NH₂ bonded to one Hf, with the proton brought to an NH₂ bonded to one Si (as the search began, since a pair that it drew together doesn't meet on the path)", "bonds_to_form": ["W169–N160"], "bonds_to_break": ["N160–H162", "W169–F171"], "pairs_that_the_search_drew_together": ["H162–F171", "H162–N151"]}, "outcome": "Two saddles were found on the path.", "values": [{"quantity": "barrier", "definition": "The energy of saddle 2 less that of intermediate 1. It's the path's largest rise from a minimum to a later saddle.", "eV": {"r²SCAN+rVV10": 0.98, "HSE06-D3(BJ)": 0.94, "rev-vdW-DF2": 0.83, "RPBE": 0.66}, "agreement": "The slab's 3 methods with dispersion span 0.15 eV, or 15% of r²SCAN+rVV10's value.", "zero_point_term_to_add_eV": {"r²SCAN+rVV10": -0.08}}, {"quantity": "saddle's energy from the gas", "definition": "The energy of saddle 2 less that of the reactants apart. It's negative where the saddle lies below the gas's level. In HSE06-D3(BJ), rev-vdW-DF2 and RPBE, another of the path's saddles or minima gives a larger value, which is the one given.", "eV": {"r²SCAN+rVV10": -1.58, "HSE06-D3(BJ)": -1.5, "rev-vdW-DF2": -1.24, "RPBE": 0.28}, "agreement": "The slab's 3 methods with dispersion agree on the sign, and span 0.34 eV, or 22% of r²SCAN+rVV10's value. RPBE, without dispersion, has the opposite sign to r²SCAN+rVV10.", "zero_point_term_to_add_eV": {"r²SCAN+rVV10": 0.02}}, {"quantity": "reverse barrier", "definition": "The energy of saddle 1 less that of intermediate 1. It's the largest such rise on the way back from the path's end.", "eV": {"r²SCAN+rVV10": 0.89, "HSE06-D3(BJ)": 0.96, "rev-vdW-DF2": 0.87, "RPBE": 1.01}, "agreement": "The slab's 3 methods with dispersion span 0.09 eV, or 10% of r²SCAN+rVV10's value.", "zero_point_term_to_add_eV": {"r²SCAN+rVV10": -0.14}}, {"quantity": "adsorption energy", "definition": "The energy of the path's start less that of the reactants apart. It's negative where the gas binds, before it reacts. Only places near the reacting sites were searched.", "eV": {"r²SCAN+rVV10": -1.86, "HSE06-D3(BJ)": -1.73, "rev-vdW-DF2": -1.43, "RPBE": -0.04}, "agreement": "The slab's 3 methods with dispersion agree on the sign, and span 0.43 eV, or 23% of r²SCAN+rVV10's value. RPBE, without dispersion, has the same sign as r²SCAN+rVV10.", "zero_point_term_to_add_eV": {"r²SCAN+rVV10": 0.1}}, {"quantity": "reaction energy", "definition": "The energy of the products apart less that of the reactants apart. It's negative where the step releases energy. The surface after was relaxed from this path's end, and may not be in its lowest form.", "eV": {"r²SCAN+rVV10": -1.68, "HSE06-D3(BJ)": -1.9, "rev-vdW-DF2": -1.47, "RPBE": -0.7}, "agreement": "The slab's 3 methods with dispersion agree on the sign, and span 0.43 eV, or 26% of r²SCAN+rVV10's value. RPBE, without dispersion, has the same sign as r²SCAN+rVV10.", "zero_point_term_to_add_eV": {"r²SCAN+rVV10": -0.03}}, {"quantity": "reaction energy before anything leaves, with further reactions", "definition": "The energy of the path's end less that of the reactants apart. At the path's end the acid is a salt, with its proton on N151, 2.5 Å from the halide. It isn't that of the equation as written, since other bonds have changed too (in the path's end, H161–F171 formed).", "eV": {"r²SCAN+rVV10": -2.13, "HSE06-D3(BJ)": -2.2, "rev-vdW-DF2": -1.82, "RPBE": -0.72}, "agreement": "The slab's 3 methods with dispersion agree on the sign, and span 0.38 eV, or 18% of r²SCAN+rVV10's value. RPBE, without dispersion, has the same sign as r²SCAN+rVV10.", "zero_point_term_to_add_eV": {"r²SCAN+rVV10": 0.05}}, {"quantity": "desorption energy of what leaves, with further reactions", "definition": "The energy of the products apart less that of the path's end. It includes the surface's relaxation afterwards, and no barrier to it was searched for. At the path's end the acid is a salt, with its proton on N151, 2.5 Å from the halide. It isn't that of the equation as written, since other bonds have changed too (in the path's end, H161–F171 formed).", "eV": {"r²SCAN+rVV10": 0.45, "HSE06-D3(BJ)": 0.3, "rev-vdW-DF2": 0.35, "RPBE": 0.02}, "agreement": "The slab's 3 methods with dispersion agree on the sign, and span 0.15 eV, or 33% of r²SCAN+rVV10's value.", "zero_point_term_to_add_eV": {"r²SCAN+rVV10": -0.08}}], "rate_constants": {"about": "log₁₀ of rates in s⁻¹ over one saddle at one site, by harmonic transition-state theory. Each takes its method's energies, and r²SCAN+rVV10's quantum vibrations of the atoms that the zero-point terms cover, with those under 50 cm⁻¹ raised to that. The spread is that of the methods with dispersion. It isn't the whole error, since tunnelling, other paths, anharmonic motion and the other atoms' entropy are left out. None is given where a barrier is too low for the theory, or from a molecule that the method binds by under 3kT. They haven't been checked against measurements, and aren't rates of growth or etching.", "tables": [{"of": "From intermediate 1 over saddle 2.", "rates": [{"celsius": 100, "log10_per_second": {"r²SCAN+rVV10": 1.1, "HSE06-D3(BJ)": 1.5, "rev-vdW-DF2": 3.0, "RPBE": 5.3}, "spread_in_decades": 1.9}, {"celsius": 200, "log10_per_second": {"r²SCAN+rVV10": 3.7, "HSE06-D3(BJ)": 4.1, "rev-vdW-DF2": 5.2, "RPBE": 7.0}, "spread_in_decades": 1.5}, {"celsius": 300, "log10_per_second": {"r²SCAN+rVV10": 5.4, "HSE06-D3(BJ)": 5.7, "rev-vdW-DF2": 6.7, "RPBE": 8.2}, "spread_in_decades": 1.3}, {"celsius": 400, "log10_per_second": {"r²SCAN+rVV10": 6.6, "HSE06-D3(BJ)": 6.9, "rev-vdW-DF2": 7.7, "RPBE": 9.0}, "spread_in_decades": 1.1}]}, {"of": "Backwards from intermediate 1 over saddle 1. The molecule can desorb instead, so this doesn't rank gases by how readily they react. ", "rates": [{"celsius": 100, "log10_per_second": {"r²SCAN+rVV10": 2.7, "HSE06-D3(BJ)": 1.7, "rev-vdW-DF2": 3.0, "RPBE": null}, "spread_in_decades": 1.3}, {"celsius": 200, "log10_per_second": {"r²SCAN+rVV10": 4.9, "HSE06-D3(BJ)": 4.1, "rev-vdW-DF2": 5.1, "RPBE": null}, "spread_in_decades": 1.0}, {"celsius": 300, "log10_per_second": {"r²SCAN+rVV10": 6.3, "HSE06-D3(BJ)": 5.7, "rev-vdW-DF2": 6.5, "RPBE": null}, "spread_in_decades": 0.8}, {"celsius": 400, "log10_per_second": {"r²SCAN+rVV10": 7.3, "HSE06-D3(BJ)": 6.8, "rev-vdW-DF2": 7.5, "RPBE": null}, "spread_in_decades": 0.7}]}]}, "notes": ["A separate search over sites and conformers found no product of this equation alone that lies more than 0.05 eV below this path's."], "states": {"about": "All of these are r²SCAN+rVV10's, unless a key names another method. An atom's number is its place in the cell, and a bonded neighbour is any atom within about 1.3 times the sum of the covalent radii, which at a saddle can be a mere contact. Energies count from the surface before the step, with any arriving gas far away. An imaginary wavenumber is from DFT's curvature along a direction that the optimiser's model gave, so its size is a lower limit. Stiff vibrations are the harmonic ones above 1300 cm⁻¹, of the atoms around the reacting bonds alone. A slab's gap and edges are those of the whole thin slab at its k-points, surface states and underside included, so they aren't the material's own. Where a molecule has no bound empty level, its LUMO is a state of its box. The dipole is the whole cell's, and is positive where its positive end is on top.", "in_order": [{"state": "the surface before the step", "is": "a minimum", "lengths_Å": {"N160–H162": 1.01, "H162–N151": 3.15}, "stiff_vibrations_per_cm": [1572, 1591, 3261, 3516, 3585, 3599], "bonded_neighbours_Å": {"N151": "H157 1.01, H154 1.02, Si92 1.71", "N160": "H161 1.01, H162 1.01, Hf159 2.10", "H162": "N160 1.01"}, "bader_charges_e": {"N151": -1.63, "N160": -1.31, "H162": 0.33}, "gap_eV": {"r²SCAN+rVV10": 3.64, "HSE06-D3(BJ)": 4.18}, "band_edges_from_the_vacuum_eV": {"r²SCAN+rVV10": {"highest_filled": -4.54, "lowest_empty": -0.9}, "HSE06-D3(BJ)": {"highest_filled": -5.14, "lowest_empty": -0.95}}, "dipole_e_Å": 0.51}, {"state": "the arriving gas", "is": "a molecule of WF₆", "lengths_Å": {"W169–F171": 1.84}, "bonded_neighbours_Å": {"W169": "F175 1.84, F174 1.84, F173 1.84, F170 1.84, F171 1.84, F172 1.84", "F171": "W169 1.84"}, "bader_charges_e": {"W169": 3.51, "F171": -0.58}, "homo_lumo_gap_eV": {"r²SCAN+rVV10": 5.94, "HSE06-D3(BJ)": 7.39}}, {"state": "the path's start", "is": "a minimum", "energy_eV": -1.86, "lengths_Å": {"W169–N160": 2.04, "N160–H162": 1.04, "W169–F171": 1.9, "H162–F171": 2.31, "H162–N151": 1.8}, "stiff_vibrations_per_cm": [1547, 1582, 2975, 3228, 3480, 3580], "bonded_neighbours_Å": {"N151": "H157 1.01, H154 1.03, Si92 1.72", "N160": "H161 1.02, H162 1.04, W169 2.04, Hf159 2.31", "H162": "N160 1.04", "W169": "F173 1.86, F175 1.87, F170 1.87, F171 1.90, F174 1.92, F172 2.04, N160 2.04", "F171": "W169 1.90"}, "bader_charges_e": {"N151": -1.61, "N160": -1.32, "H162": 0.46, "W169": 3.37, "F171": -0.64, "sum over the atoms from the gas": -0.46}, "gap_eV": {"r²SCAN+rVV10": 1.09, "HSE06-D3(BJ)": 1.95}, "dipole_e_Å": -0.36, "other_bonds_since_the_reactants": "Hf159–F172 formed"}, {"state": "saddle 1", "is": "a saddle", "energy_eV": -1.67, "lengths_Å": {"W169–N160": 1.96, "N160–H162": 1.32, "W169–F171": 1.92, "H162–F171": 2.59, "H162–N151": 1.26}, "angles_deg": {"H162–N160–W169": 120, "F171–W169–N160": 82}, "imaginary_wavenumber_per_cm": 848, "stiff_vibrations_per_cm": [1490, 1529, 1644, 2949, 3462, 3520], "bonded_neighbours_Å": {"N151": "H157 1.02, H154 1.05, H162 1.26, Si92 1.78", "N160": "H161 1.02, H162 1.32, W169 1.96, Hf159 2.29", "H162": "N151 1.26, N160 1.32", "W169": "F173 1.86, F175 1.88, F170 1.88, F171 1.92, F174 1.94, F172 2.11, N160 1.96", "F171": "W169 1.92"}, "bader_charges_e": {"N151": -1.52, "N160": -1.35, "H162": 0.5, "W169": 3.33, "F171": -0.66}, "gap_eV": {"r²SCAN+rVV10": 1.73, "HSE06-D3(BJ)": 2.64}, "dipole_e_Å": -0.61, "other_bonds_since_the_reactants": "Hf159–F172 formed"}, {"state": "intermediate 1", "is": "a minimum", "energy_eV": -2.56, "lengths_Å": {"W169–N160": 1.9, "N160–H162": 1.96, "W169–F171": 1.92, "H162–F171": 2.77, "H162–N151": 1.02}, "stiff_vibrations_per_cm": [1602, 3246, 3399, 3482, 3545], "bonded_neighbours_Å": {"N151": "H157 1.01, H162 1.02, Si92 1.72", "N160": "H161 1.02, W169 1.90, Hf159 2.19", "H162": "N151 1.02", "W169": "F175 1.88, F170 1.88, F173 1.89, F171 1.92, F174 1.96, F172 2.14, N160 1.90", "F171": "W169 1.92"}, "bader_charges_e": {"N151": -1.59, "N160": -1.3, "H162": 0.41, "W169": 3.29, "F171": -0.67}, "gap_eV": {"r²SCAN+rVV10": 2.17, "HSE06-D3(BJ)": 3.14}, "dipole_e_Å": -0.54, "other_bonds_since_the_reactants": "H154–N166 and Hf159–F172 formed, and N151–H154 parted"}, {"state": "saddle 2", "is": "a saddle", "energy_eV": -1.58, "lengths_Å": {"W169–N160": 1.83, "N160–H162": 2.04, "W169–F171": 2.65, "H162–F171": 2.66, "H162–N151": 1.01}, "angles_deg": {"H162–N160–W169": 138, "F171–W169–N160": 62}, "imaginary_wavenumber_per_cm": 226, "stiff_vibrations_per_cm": [1602, 2296, 3192, 3489, 3553], "bonded_neighbours_Å": {"N151": "H162 1.01, H157 1.01, Si92 1.72", "N160": "H161 1.10, W169 1.83, Hf159 2.24", "H162": "N151 1.01", "W169": "N160 1.83, F175 1.84, F173 1.87, F170 1.88, F174 1.91, F172 2.07", "F171": "none"}, "bader_charges_e": {"N151": -1.58, "N160": -1.34, "H162": 0.38, "W169": 3.2, "F171": -0.78}, "gap_eV": {"r²SCAN+rVV10": 1.47, "HSE06-D3(BJ)": 2.46}, "dipole_e_Å": -0.39, "other_bonds_since_the_reactants": "H154–N166 and Hf159–F172 formed, and N151–H154 parted"}, {"state": "the path's end", "is": "a minimum", "energy_eV": -2.13, "lengths_Å": {"W169–N160": 1.77, "N160–H162": 2.11, "W169–F171": 3.34, "H162–F171": 2.55, "H162–N151": 1.02}, "stiff_vibrations_per_cm": [1614, 2864, 3162, 3438, 3548], "bonded_neighbours_Å": {"N151": "H157 1.01, H162 1.02, Si92 1.72", "N160": "W169 1.77, Hf159 2.28", "H162": "N151 1.02", "W169": "N160 1.77, F175 1.85, F173 1.89, F174 1.91, F170 1.92, F172 2.03", "F171": "H161 0.98"}, "bader_charges_e": {"N151": -1.58, "N160": -1.31, "H162": 0.39, "W169": 3.13, "F171": -0.78}, "gap_eV": {"r²SCAN+rVV10": 1.86, "HSE06-D3(BJ)": 2.9}, "dipole_e_Å": -0.51, "other_bonds_since_the_reactants": "H154–N166, Hf159–F172 and H161–F171 formed, and N151–H154 and N160–H161 parted"}, {"state": "the surface after the step", "is": "a minimum", "lengths_Å": {"W169–N160": 1.75}, "stiff_vibrations_per_cm": [1611, 3169, 3309, 3532], "bonded_neighbours_Å": {"N151": "H157 1.01, H161 1.02, Si92 1.72", "N160": "W169 1.75, Hf159 2.19", "W169": "N160 1.75, F175 1.87, F173 1.89, F174 1.93, F170 1.93, F172 2.05"}, "bader_charges_e": {"N151": -1.6, "N160": -1.25, "W169": 3.1}, "gap_eV": {"r²SCAN+rVV10": 2.01, "HSE06-D3(BJ)": 3.08}, "band_edges_from_the_vacuum_eV": {"r²SCAN+rVV10": {"highest_filled": -5.76, "lowest_empty": -3.74}, "HSE06-D3(BJ)": {"highest_filled": -6.39, "lowest_empty": -3.31}}, "dipole_e_Å": -0.5, "other_bonds_since_the_reactants": "N151–H161, H154–N166 and Hf159–F172 formed, and N151–H154 and N160–H161 parted"}, {"state": "the leaving gas", "is": "a molecule of HF", "lengths_Å": {"H162–F171": 0.92}, "stiff_vibrations_per_cm": [4092], "bonded_neighbours_Å": {"H162": "F171 0.92", "F171": "H162 0.92"}, "bader_charges_e": {"H162": 0.72, "F171": -0.72}, "homo_lumo_gap_eV": {"r²SCAN+rVV10": 9.74, "HSE06-D3(BJ)": 10.74}}]}, "structures": {"about": "Positions in Å of the reacting groups and the atoms that hold them, with the vacuum along +z. The slab is periodic in its plane, so two bonded atoms may be printed a cell apart. The minima and saddles are r²SCAN+rVV10's.", "the path's start": "Si92 7.73 1.41 13.03; N151 6.83 1.55 14.49; H154 7.22 1.03 15.28; H157 6.51 2.48 14.74; Hf159 6.24 -1.92 15.22; N160 4.73 -0.17 15.18; H161 4.11 -0.36 14.40; H162 5.34 0.63 14.91; W169 3.82 -0.01 17.00; F170 3.15 -0.96 18.47; F171 4.26 1.79 16.60; F172 4.84 -1.78 16.98; F173 5.21 0.32 18.18; F174 2.58 -1.12 16.04; F175 2.23 0.92 17.30", "saddle 1": "Si92 7.74 1.38 12.99; N151 6.82 1.50 14.50; H154 7.37 1.06 15.27; H157 6.53 2.45 14.72; Hf159 6.28 -1.86 15.22; N160 4.87 -0.05 15.12; H161 4.29 -0.14 14.28; H162 5.80 0.81 14.75; W169 3.94 0.20 16.82; F170 3.41 -0.65 18.41; F171 4.23 2.05 16.39; F172 4.99 -1.62 16.95; F173 5.43 0.64 17.86; F174 2.69 -1.02 16.00; F175 2.29 1.04 17.14", "saddle 2": "Si92 7.74 1.42 13.02; N151 6.94 1.59 14.53; H154 7.68 0.34 16.03; H157 6.49 2.49 14.67; Hf159 6.18 -1.94 15.18; N160 4.76 -0.26 15.55; H161 4.58 0.82 15.43; H162 6.23 0.90 14.72; W169 3.79 -0.31 17.10; F170 3.37 -1.32 18.63; F171 4.18 2.06 15.96; F172 4.99 -2.00 17.07; F173 5.05 0.52 18.21; F174 2.46 -1.41 16.31; F175 2.42 0.89 17.39", "the path's end": "Si92 7.73 1.41 13.02; N151 6.90 1.52 14.52; H154 7.57 0.32 16.11; H157 6.49 2.43 14.69; Hf159 6.18 -1.95 15.21; N160 4.77 -0.27 15.80; H161 4.60 1.36 15.90; H162 6.15 0.85 14.65; W169 3.80 -0.65 17.23; F170 3.19 -1.80 18.64; F171 4.49 2.33 15.90; F172 4.92 -2.33 17.05; F173 5.03 0.03 18.49; F174 2.37 -1.48 16.25; F175 2.70 0.83 17.47"}, "notes_on_the_results": {"doubts": ["The prepared surface is metastable. A lowest product may gain by that same move.", "By intermediate 1, N151–H154 parted too. The equation doesn't show that, and the energies include it.", "By the path's end, H161–F171 formed, and N160–H161 parted too. The equation doesn't show that, and the energies include it.", "The barrier counts from intermediate 1, in which a bond has already changed, and which lies 0.70 eV below the whole adsorbed gas."]}, "run_times": ["search for the lowest product with the learned potential PET-MAD and D3(BJ), 5 runs (164 to 175 atoms): 511 to 1,324 s each on 16 vCPUs (AMD EPYC, Intel Xeon).", "first guesses at the step's saddles with the learned potential PET-MAD and D3(BJ), 5 runs (164 to 175 atoms): 559 to 988 s each on 16 vCPUs (AMD EPYC, Intel Xeon).", "relaxations with a learned potential, and not DFT, 6 runs (162 to 175 atoms): 32 to 59 s each on one shared H100.", "checks of the proposed structures with the learned potential PET-MAD and D3(BJ), 6 runs (164 to 175 atoms): 43 to 1,216 s each on 8 vCPUs (AMD EPYC, Intel Xeon).", "r²SCAN+rVV10 relaxation in our DFT code, with the learned potential PET-MAD choosing the steps, 29 runs (159 to 175 atoms): 32 to 333 s each on 16 vCPUs (AMD EPYC, Intel Xeon).", "r²SCAN+rVV10 single point in our DFT code, with a search for lower electronic states, 34 runs (159 to 175 atoms): 38 to 577 s each on 16 vCPUs (AMD EPYC, AMD EPYC 9755, Intel Xeon, Intel Xeon 6975P-C).", "r²SCAN+rVV10 relaxation of a molecule in our DFT code, with the learned potential PET-MAD choosing the steps, 4 runs (2 to 7 atoms): 14 to 19 s each on 8 vCPUs (AMD EPYC).", "r²SCAN+rVV10 single point of a molecule in our DFT code, with a search for lower electronic states, 4 runs (2 to 7 atoms): 14 to 31 s each on 8 vCPUs (AMD EPYC).", "search for the step's paths with the learned potential PET-MAD and D3(BJ) (175 atoms): 11,503 s on 16 vCPUs (Intel Xeon).", "searches for saddles and their ends with a learned potential, and not DFT, 3 runs (175 atoms): 46 to 320 s each on one shared H100.", "turning groups about their bonds, with no energies: 3 s on 4 vCPUs (AMD EPYC).", "r²SCAN+rVV10 search for saddles and their ends in our DFT code, with the learned potential PET-MAD choosing the steps (175 atoms): 1,672 s on 16 vCPUs (AMD EPYC).", "rev-vdW-DF2 single point of a molecule in our DFT code, with a search for lower electronic states, 2 runs (2 to 7 atoms): 14 to 16 s each on 8 vCPUs (AMD EPYC, Intel Xeon).", "RPBE single point of a molecule in our DFT code, with a search for lower electronic states, 2 runs (2 to 7 atoms): 8 to 11 s each on 8 vCPUs (AMD EPYC, Intel Xeon).", "HSE06-D3(BJ) single point of a molecule in our DFT code, with a search for lower electronic states (7 atoms): 12 s on one H200.", "HSE06-D3(BJ) single point of a molecule in our DFT code, with a search for lower electronic states (2 atoms): 17 s on 8 vCPUs (Intel Xeon).", "rev-vdW-DF2 single point in our DFT code, with a search for lower electronic states (168 atoms): 87 s on 16 vCPUs (Intel Xeon).", "RPBE single point in our DFT code, with a search for lower electronic states (168 atoms): 78 s on 16 vCPUs (Intel Xeon).", "HSE06-D3(BJ) single point in our DFT code, with a search for lower electronic states (168 atoms): 300 s on 16 vCPUs (Intel Xeon).", "rev-vdW-DF2 single points on 6 structures in our DFT code, with a search for lower electronic states (175 atoms): 605 s on 16 vCPUs (Intel Xeon).", "RPBE single points on 6 structures in our DFT code, with a search for lower electronic states (175 atoms): 553 s on 16 vCPUs (Intel Xeon).", "HSE06-D3(BJ) single points on 6 structures in our DFT code, with a search for lower electronic states (175 atoms): 2,136 s on 16 vCPUs (AMD EPYC).", "r²SCAN+rVV10 force constants by finite differences in our DFT code, 7 runs (168 to 175 atoms): 759 to 1,651 s each on 16 vCPUs (AMD EPYC, Intel Xeon).", "r²SCAN+rVV10 force constants by finite differences in our DFT code, 2 runs (2 to 7 atoms): 43 to 131 s each on 8 vCPUs (AMD EPYC, Intel Xeon)."]}